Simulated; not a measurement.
{"material": "amorphous Mg₀.₇Al₀.₃O₁.₁₅ on Ge", "family": "amorphous insulators on silicon, germanium and other cubic channels", "design": {"channel": "Ge", "host": "Mg", "guest": "Al", "share": 0.3, "nitrogen": 0}, "what": "one periodic stack of amorphous Mg₀.₇Al₀.₃O₁.₁₅ and Ge(001), with two interfaces", "formula": "Al22Mg51Ge88O100", "method": "A stack is periodic, with two abrupt interfaces on Ge(001), and has no native oxide, interlayer, hydrogen or fixed charge. The insulator has just enough extra anions to take the electrons of the faces' cut bonds. The insulator was melted and quenched between the faces by the learned potential PET-MAD, with every mass set to 25 u, under restraints that keep the channel whole, its back bonds free of anions, the anions apart and the film unpolarised. Then r²SCAN relaxed it for up to about eight steps at one k-point, with the channel's inner planes held, and lined up the two sides by the potentials at their atoms. The insulator's edges are medians over 6 cells of the glass alone, which PET-MAD quenched and r²SCAN relaxed. They are from PBE0 with 1/ε∞ of exact exchange, in one snapshot of PET-MAD's zero-point and 300 K vibrations. The channel's edges are HSE06's at r²SCAN's lattice, with the valence edge raised as spin–orbit coupling raises r²SCAN's. The code is our DFT code, but for the channel's lattice and spin–orbit shift and the glass's ε∞, which are VASP's.", "check_against_measurements": {"summary": "This method failed its check, against internal photoemission from one group on 12 channels and photoemission from seven groups on silicon. Between channels, a change in the insulator's conduction edge over the channel's valence edge was 0.68 eV off (root mean square), where 0.5 was allowed and predicting no change gives 0.70. A change of insulator was 0.69 eV off for electrons, against 0.64, and 0.87 for holes, against 0.92. Without silica, both were about twice as far off as predicting no change. Against internal photoemission, the conduction edges of insulators other than silica lay 0.5 eV too low on silicon, on average, and 0.5 eV too high on germanium. Barriers for holes were 0.7 eV too high on average, and Al₂O₃'s and HfO₂'s on silicon 0.9 to 2.3 eV too high. Nine of the alloy channels weren't compared, SiGe among them. The channel's gap, which the barrier for electrons subtracts, is unchecked, as are the density, the permittivity and the bonds.", "properties": {}}, "caveats": ["The potential feels no long-range field, and it sets where the ions near the interface end up, and so the interface's dipole. Melting eight pairs again in r²SCAN moved their mean barriers by up to 0.7 eV, and the standard errors leave that out.", "A stack has a gap if r²SCAN gives it over 0.3 eV at its one k-point. The others are averaged in, and the mean is unsound if they are the majority.", "By our own rule, a cell is partly crystallised if its cations' strongest Bragg peak is over half a perfect crystal's. Glassy ones have 0.15 to 0.4 of it, and some lie between.", "The hybrid's gaps of these glasses can miss those of real films by about 2 eV either way. Silica's is 9.9 eV against a measured 8.9 (Afanas'ev and Stesmans, 2000)."], "this_stack": {"electron_barrier_ev": 2.711, "hole_barrier_ev": 2.82, "r2scan_gap_at_one_k_point_ev": 0.982}, "mean_of_all_stacks": {"electron_barrier_ev": 2.247, "hole_barrier_ev": 3.283, "percent_with_a_gap": 90.0}, "partly_crystallised": false, "strongest_bragg_peak_of_the_cations": 0.225, "mean_atom_of_the_channel_faces": {"bonds_to_insulator_anions": 2.062, "bonds_to_insulator_cations": 0.188, "bonds_along_the_face": 0.0, "share_with_under_four_bonds": 0.0}, "largest_force_left_ev_angstrom": 0.12, "quench_ps": 14.7, "structure_from_learned_potential": {"lattice_angstrom": [[11.361, 0.0, 0.0], [0.0, 11.361, 0.0], [0.0, 0.0, 31.939]], "sites_fractional": [["Ge", 0.9834, 0.001, 0.4532], ["Ge", 0.2635, 0.2831, 0.4389], ["Ge", 0.0307, 0.5218, 0.4449], ["Ge", 0.2443, 0.7325, 0.4316], ["Ge", 0.5212, 0.0318, 0.4464], ["Ge", 0.7435, 0.2331, 0.449], ["Ge", 0.4783, 0.503, 0.4447], ["Ge", 0.7696, 0.7914, 0.4464], ["Ge", 0.1201, 0.3821, 0.396], ["Ge", 0.3775, 0.1324, 0.4013], ["Ge", 0.1171, 0.8852, 0.4037], ["Ge", 0.3815, 0.6214, 0.3914], ["Ge", 0.629, 0.3806, 0.4066], ["Ge", 0.8757, 0.125, 0.4021], ["Ge", 0.6269, 0.8899, 0.3999], ["Ge", 0.8773, 0.6346, 0.4058], ["Ge", 0.9976, 0.248, 0.3562], ["Ge", 0.2498, 0.0034, 0.3583], ["Ge", 0.9996, 0.7546, 0.3576], ["Ge", 0.2494, 0.4992, 0.3521], ["Ge", 0.5058, 0.2565, 0.3577], ["Ge", 0.754, 0.0049, 0.3551], ["Ge", 0.5081, 0.757, 0.3551], ["Ge", 0.7519, 0.5045, 0.36], ["Ge", 0.125, 0.125, 0.3112], ["Ge", 0.375, 0.375, 0.3112], ["Ge", 0.125, 0.625, 0.3112], ["Ge", 0.375, 0.875, 0.3112], ["Ge", 0.625, 0.125, 0.3112], ["Ge", 0.875, 0.375, 0.3112], ["Ge", 0.625, 0.625, 0.3112], ["Ge", 0.875, 0.875, 0.3112], ["Ge", 0.0, 0.0, 0.2668], ["Ge", 0.25, 0.25, 0.2668], ["Ge", 0.0, 0.5, 0.2668], ["Ge", 0.25, 0.75, 0.2668], ["Ge", 0.5, 0.0, 0.2668], ["Ge", 0.75, 0.25, 0.2668], ["Ge", 0.5, 0.5, 0.2668], ["Ge", 0.75, 0.75, 0.2668], ["Ge", 0.125, 0.375, 0.2223], ["Ge", 0.375, 0.125, 0.2223], ["Ge", 0.125, 0.875, 0.2223], ["Ge", 0.375, 0.625, 0.2223], ["Ge", 0.625, 0.375, 0.2223], ["Ge", 0.875, 0.125, 0.2223], ["Ge", 0.625, 0.875, 0.2223], ["Ge", 0.875, 0.625, 0.2223], ["Ge", 0.0, 0.25, 0.1779], ["Ge", 0.25, 0.0, 0.1779], ["Ge", 0.0, 0.75, 0.1779], ["Ge", 0.25, 0.5, 0.1779], ["Ge", 0.5, 0.25, 0.1779], ["Ge", 0.75, 0.0, 0.1779], ["Ge", 0.5, 0.75, 0.1779], ["Ge", 0.75, 0.5, 0.1779], ["Ge", 0.125, 0.125, 0.1334], ["Ge", 0.375, 0.375, 0.1334], ["Ge", 0.125, 0.625, 0.1334], ["Ge", 0.375, 0.875, 0.1334], ["Ge", 0.625, 0.125, 0.1334], ["Ge", 0.875, 0.375, 0.1334], ["Ge", 0.625, 0.625, 0.1334], ["Ge", 0.875, 0.875, 0.1334], ["Ge", 0.9951, 0.0105, 0.0899], ["Ge", 0.255, 0.247, 0.0878], ["Ge", 0.0044, 0.4946, 0.0863], ["Ge", 0.2475, 0.7543, 0.0891], ["Ge", 0.4983, 0.0047, 0.0876], ["Ge", 0.749, 0.2528, 0.0863], ["Ge", 0.4997, 0.5015, 0.0891], ["Ge", 0.7562, 0.7432, 0.09], ["Ge", 0.1324, 0.3673, 0.0415], ["Ge", 0.378, 0.1289, 0.0388], ["Ge", 0.12, 0.8843, 0.0484], ["Ge", 0.3801, 0.6352, 0.0463], ["Ge", 0.6226, 0.3817, 0.0419], ["Ge", 0.8898, 0.1441, 0.0415], ["Ge", 0.6367, 0.8801, 0.0503], ["Ge", 0.8754, 0.618, 0.0422], ["Ge", 0.0238, 0.2541, 0.9853], ["Ge", 0.2319, 0.0081, 0.0003], ["Ge", 0.9788, 0.7772, 0.0055], ["Ge", 0.2666, 0.5031, 0.0024], ["Ge", 0.4757, 0.2873, 0.9942], ["Ge", 0.7773, 0.9883, 0.0077], ["Ge", 0.5325, 0.7419, 0.0068], ["Ge", 0.7332, 0.5146, 0.9941], ["O", 0.8725, 0.878, 0.9855], ["O", 0.3687, 0.8836, 0.8193], ["Al", 0.793, 0.3395, 0.6129], ["Al", 0.2981, 0.6022, 0.7899], ["O", 0.2597, 0.6534, 0.6448], ["Mg", 0.909, 0.0023, 0.7152], ["O", 0.5158, 0.0539, 0.6775], ["Mg", 0.6343, 0.7183, 0.9228], ["O", 0.7869, 0.708, 0.9006], ["O", 0.845, 0.2754, 0.661], ["O", 0.2424, 0.992, 0.521], ["O", 0.4876, 0.966, 0.4938], ["Mg", 0.2419, 0.2315, 0.6088], ["Mg", 0.3981, 0.1786, 0.8959], ["O", 0.15, 0.7963, 0.7062], ["O", 0.6921, 0.9241, 0.8074], ["O", 0.68, 0.2605, 0.5878], ["Mg", 0.2979, 0.0537, 0.827], ["Al", 0.6783, 0.9584, 0.7524], ["Al", 0.2146, 0.2747, 0.8533], ["O", 0.2262, 0.5725, 0.9523], ["Mg", 0.0022, 0.9323, 0.8384], ["Mg", 0.5253, 0.9408, 0.8317], ["Mg", 0.6204, 0.5857, 0.6296], ["O", 0.9317, 0.0655, 0.8107], ["O", 0.6395, 0.8943, 0.5665], ["O", 0.3707, 0.4104, 0.6992], ["Mg", 0.5887, 0.4296, 0.9154], ["O", 0.5471, 0.8629, 0.7266], ["O", 0.6232, 0.1401, 0.4636], ["O", 0.3201, 0.199, 0.5534], ["Mg", 0.6602, 0.6119, 0.5224], ["O", 0.4357, 0.6246, 0.8172], ["Mg", 0.3347, 0.3496, 0.5218], ["O", 0.485, 0.571, 0.9017], ["Al", 0.4591, 0.6942, 0.8659], ["O", 0.1424, 0.1478, 0.6535], ["Mg", 0.0447, 0.6572, 0.8393], ["Mg", 0.6165, 0.8699, 0.6668], ["Mg", 0.1813, 0.5325, 0.6084], ["Al", 0.5277, 0.8005, 0.583], ["Mg", 0.6832, 0.1518, 0.6782], ["O", 0.277, 0.4959, 0.5543], ["Mg", 0.3075, 0.8177, 0.6226], ["O", 0.3351, 0.6608, 0.7392], ["O", 0.7076, 0.2059, 0.8075], ["O", 0.8783, 0.7928, 0.5793], ["O", 0.7353, 0.1518, 0.8849], ["O", 0.968, 0.2992, 0.7753], ["O", 0.3966, 0.8234, 0.5521], ["Mg", 0.609, 0.1132, 0.9259], ["O", 0.3474, 0.7812, 0.894], ["Mg", 0.857, 0.9328, 0.6165], ["O", 0.3759, 0.4078, 0.9764], ["Mg", 0.3967, 0.0311, 0.5472], ["O", 0.0711, 0.0513, 0.7344], ["O", 0.3013, 0.0246, 0.7228], ["O", 0.2042, 0.2498, 0.4882], ["O", 0.5423, 0.0527, 0.764], ["O", 0.5229, 0.0873, 0.5857], ["Mg", 0.1793, 0.9153, 0.7518], ["O", 0.734, 0.6078, 0.8162], ["Mg", 0.498, 0.7879, 0.4937], ["O", 0.7397, 0.4564, 0.9436], ["O", 0.507, 0.3784, 0.536], ["O", 0.711, 0.7181, 0.656], ["O", 0.0385, 0.7291, 0.9572], ["Mg", 0.0491, 0.56, 0.9446], ["Al", 0.6726, 0.0415, 0.5863], ["Mg", 0.828, 0.5638, 0.8667], ["Mg", 0.9619, 0.3688, 0.9047], ["O", 0.3118, 0.0041, 0.6144], ["O", 0.0094, 0.404, 0.9648], ["O", 0.1391, 0.1146, 0.9755], ["O", 0.9873, 0.5296, 0.8028], ["Mg", 0.8674, 0.6416, 0.6158], ["Al", 0.2335, 0.8234, 0.8394], ["O", 0.8175, 0.0386, 0.5633], ["O", 0.1313, 0.8428, 0.6154], ["O", 0.9703, 0.2048, 0.9346], ["Al", 0.407, 0.8931, 0.9298], ["O", 0.4695, 0.3283, 0.7808], ["O", 0.1431, 0.5276, 0.7095], ["O", 0.7677, 0.4966, 0.5374], ["O", 0.1654, 0.3771, 0.6369], ["Al", 0.7345, 0.5505, 0.7662], ["Mg", 0.5397, 0.1882, 0.8004], ["O", 0.2269, 0.2023, 0.804], ["O", 0.7275, 0.0504, 0.9614], ["O", 0.714, 0.0095, 0.6391], ["O", 0.8702, 0.8967, 0.4735], ["Mg", 0.1597, 0.5805, 0.52], ["O", 0.1587, 0.9458, 0.8126], ["Mg", 0.811, 0.2403, 0.7621], ["Al", 0.2296, 0.6585, 0.6989], ["Mg", 0.5569, 0.4067, 0.7388], ["Mg", 0.0001, 0.5317, 0.744], ["Mg", 0.7893, 0.876, 0.5349], ["O", 0.1228, 0.7928, 0.8789], ["O", 0.9759, 0.9583, 0.659], ["Mg", 0.682, 0.3505, 0.5329], ["O", 0.5099, 0.8065, 0.9574], ["O", 0.6338, 0.638, 0.9828], ["O", 0.1933, 0.6983, 0.8094], ["Al", 0.1746, 0.131, 0.5251], ["O", 0.3363, 0.3493, 0.8778], ["O", 0.8437, 0.5978, 0.7279], ["O", 0.6908, 0.7652, 0.4941], ["Mg", 0.1329, 0.0168, 0.6149], ["O", 0.9202, 0.3186, 0.5813], ["Al", 0.1821, 0.1257, 0.7058], ["Mg", 0.8547, 0.0827, 0.9212], ["O", 0.0917, 0.148, 0.5729], ["O", 0.8461, 0.3781, 0.8563], ["O", 0.0271, 0.4799, 0.4972], ["Mg", 0.2003, 0.7579, 0.9307], ["Mg", 0.303, 0.3197, 0.7664], ["O", 0.4599, 0.0332, 0.9251], ["Mg", 0.0591, 0.1527, 0.7863], ["O", 0.7897, 0.8631, 0.7228], ["O", 0.7399, 0.3979, 0.7508], ["Al", 0.2677, 0.8419, 0.5198], ["O", 0.271, 0.9032, 0.9599], ["O", 0.4624, 0.1047, 0.8448], ["Mg", 0.9313, 0.4654, 0.5473], ["Mg", 0.762, 0.4139, 0.6901], ["O", 0.5925, 0.3651, 0.861], ["Al", 0.2165, 0.3987, 0.6897], ["Mg", 0.5041, 0.2632, 0.5811], ["Al", 0.455, 0.9979, 0.7243], ["Mg", 0.4446, 0.4288, 0.8312], ["Mg", 0.4476, 0.5209, 0.5675], ["O", 0.7711, 0.4884, 0.6319], ["O", 0.9203, 0.7832, 0.8381], ["O", 0.195, 0.2734, 0.7212], ["O", 0.0731, 0.3281, 0.8585], ["Al", 0.7204, 0.2856, 0.8536], ["O", 0.5666, 0.6524, 0.5726], ["O", 0.9908, 0.55, 0.8896], ["O", 0.1543, 0.7485, 0.5297], ["Al", 0.4682, 0.3605, 0.661], ["O", 0.3619, 0.3989, 0.4608], ["Mg", 0.9175, 0.1701, 0.5423], ["O", 0.5156, 0.6019, 0.4854], ["Al", 0.0545, 0.824, 0.6635], ["O", 0.2755, 0.4561, 0.8008], ["O", 0.2307, 0.137, 0.8828], ["O", 0.48, 0.8213, 0.6335], ["O", 0.5755, 0.7948, 0.8687], ["O", 0.7626, 0.0901, 0.7298], ["Al", 0.4344, 0.0794, 0.6327], ["O", 0.4982, 0.4632, 0.6223], ["O", 0.9677, 0.9744, 0.8993], ["O", 0.8013, 0.2617, 0.4987], ["Al", 0.8164, 0.726, 0.6973], ["Mg", 0.4975, 0.7046, 0.7508], ["O", 0.0256, 0.0848, 0.4969], ["O", 0.5267, 0.2658, 0.9419], ["Mg", 0.3415, 0.4793, 0.9175], ["Mg", 0.0161, 0.263, 0.6323], ["O", 0.9449, 0.717, 0.665], ["O", 0.0241, 0.5811, 0.5826], ["O", 0.4057, 0.2369, 0.634], ["Mg", 0.9412, 0.7952, 0.9023], ["O", 0.6028, 0.3202, 0.6854], ["Mg", 0.0427, 0.7537, 0.5731], ["Mg", 0.0962, 0.0839, 0.9147], ["O", 0.5999, 0.576, 0.739], ["Mg", 0.7773, 0.0623, 0.8299], ["Al", 0.975, 0.386, 0.8203], ["O", 0.3323, 0.7908, 0.4721], ["Mg", 0.7456, 0.7713, 0.8387], ["O", 0.1594, 0.6154, 0.4554]]}, "structure_after_r2scan": {"lattice_angstrom": [[11.361, 0.0, 0.0], [0.0, 11.361, 0.0], [0.0, 0.0, 31.939]], "sites_fractional": [["Ge", 0.9773, 0.9878, 0.4511], ["Ge", 0.2585, 0.272, 0.4374], ["Ge", 0.0258, 0.5131, 0.4428], ["Ge", 0.2386, 0.721, 0.4309], ["Ge", 0.5184, 0.0228, 0.4449], ["Ge", 0.7402, 0.2229, 0.4476], ["Ge", 0.4714, 0.4907, 0.4442], ["Ge", 0.7645, 0.7806, 0.4446], ["Ge", 0.1175, 0.3746, 0.3952], ["Ge", 0.3759, 0.1259, 0.4005], ["Ge", 0.1164, 0.8772, 0.4034], ["Ge", 0.3782, 0.614, 0.3912], ["Ge", 0.6275, 0.3749, 0.4069], ["Ge", 0.8736, 0.1176, 0.4012], ["Ge", 0.6244, 0.8829, 0.3991], ["Ge", 0.8751, 0.6287, 0.4045], ["Ge", 0.9942, 0.2436, 0.355], ["Ge", 0.2471, 0.9992, 0.3574], ["Ge", 0.9975, 0.7514, 0.3567], ["Ge", 0.2452, 0.4944, 0.3514], ["Ge", 0.5039, 0.2532, 0.3573], ["Ge", 0.7507, 0.0007, 0.3542], ["Ge", 0.5039, 0.752, 0.3544], ["Ge", 0.7482, 0.5002, 0.3589], ["Ge", 0.125, 0.125, 0.3112], ["Ge", 0.375, 0.375, 0.3112], ["Ge", 0.125, 0.625, 0.3112], ["Ge", 0.375, 0.875, 0.3112], ["Ge", 0.625, 0.125, 0.3112], ["Ge", 0.875, 0.375, 0.3112], ["Ge", 0.625, 0.625, 0.3112], ["Ge", 0.875, 0.875, 0.3112], ["Ge", 0.0, 0.0, 0.2668], ["Ge", 0.25, 0.25, 0.2668], ["Ge", 0.0, 0.5, 0.2668], ["Ge", 0.25, 0.75, 0.2668], ["Ge", 0.5, 0.0, 0.2668], ["Ge", 0.75, 0.25, 0.2668], ["Ge", 0.5, 0.5, 0.2668], ["Ge", 0.75, 0.75, 0.2668], ["Ge", 0.125, 0.375, 0.2223], ["Ge", 0.375, 0.125, 0.2223], ["Ge", 0.125, 0.875, 0.2223], ["Ge", 0.375, 0.625, 0.2223], ["Ge", 0.625, 0.375, 0.2223], ["Ge", 0.875, 0.125, 0.2223], ["Ge", 0.625, 0.875, 0.2223], ["Ge", 0.875, 0.625, 0.2223], ["Ge", 0.0, 0.25, 0.1779], ["Ge", 0.25, 0.0, 0.1779], ["Ge", 0.0, 0.75, 0.1779], ["Ge", 0.25, 0.5, 0.1779], ["Ge", 0.5, 0.25, 0.1779], ["Ge", 0.75, 0.0, 0.1779], ["Ge", 0.5, 0.75, 0.1779], ["Ge", 0.75, 0.5, 0.1779], ["Ge", 0.125, 0.125, 0.1334], ["Ge", 0.375, 0.375, 0.1334], ["Ge", 0.125, 0.625, 0.1334], ["Ge", 0.375, 0.875, 0.1334], ["Ge", 0.625, 0.125, 0.1334], ["Ge", 0.875, 0.375, 0.1334], ["Ge", 0.625, 0.625, 0.1334], ["Ge", 0.875, 0.875, 0.1334], ["Ge", 0.9953, 0.0085, 0.0901], ["Ge", 0.2541, 0.2468, 0.0881], ["Ge", 0.0045, 0.4926, 0.0872], ["Ge", 0.2487, 0.7526, 0.0892], ["Ge", 0.4985, 0.003, 0.0884], ["Ge", 0.7494, 0.251, 0.087], ["Ge", 0.4976, 0.5025, 0.0894], ["Ge", 0.7569, 0.7413, 0.0907], ["Ge", 0.125, 0.3609, 0.0419], ["Ge", 0.375, 0.1236, 0.0393], ["Ge", 0.1176, 0.8793, 0.0484], ["Ge", 0.3762, 0.6316, 0.0445], ["Ge", 0.6196, 0.3787, 0.0438], ["Ge", 0.8851, 0.1375, 0.0415], ["Ge", 0.6341, 0.8747, 0.0515], ["Ge", 0.8749, 0.6139, 0.0427], ["Ge", 0.0172, 0.2415, 0.9851], ["Ge", 0.2262, 0.0053, 0.001], ["Ge", 0.9774, 0.7709, 0.0052], ["Ge", 0.2607, 0.4927, 0.0033], ["Ge", 0.4744, 0.2821, 0.9969], ["Ge", 0.7732, 0.9803, 0.0087], ["Ge", 0.5335, 0.7376, 0.0075], ["Ge", 0.7296, 0.5091, 0.9962], ["O", 0.8722, 0.8738, 0.9864], ["O", 0.3479, 0.861, 0.8252], ["Al", 0.7842, 0.3159, 0.6118], ["Al", 0.2811, 0.5783, 0.7912], ["O", 0.2452, 0.6267, 0.6461], ["Mg", 0.8927, 0.978, 0.7127], ["O", 0.5033, 0.0318, 0.6758], ["Mg", 0.6272, 0.7037, 0.9221], ["O", 0.779, 0.6921, 0.8984], ["O", 0.8343, 0.2521, 0.66], ["O", 0.2347, 0.9713, 0.519], ["O", 0.4848, 0.9542, 0.4918], ["Mg", 0.2299, 0.2082, 0.607], ["Mg", 0.3835, 0.1603, 0.8942], ["O", 0.1341, 0.7699, 0.7052], ["O", 0.6784, 0.9055, 0.8063], ["O", 0.6725, 0.2368, 0.5862], ["Mg", 0.2797, 0.0331, 0.8275], ["Al", 0.6639, 0.9342, 0.7511], ["Al", 0.2015, 0.261, 0.8514], ["O", 0.2194, 0.5562, 0.9531], ["Mg", 0.9798, 0.9283, 0.8333], ["Mg", 0.5082, 0.9162, 0.8309], ["Mg", 0.6106, 0.5598, 0.6282], ["O", 0.9109, 0.0659, 0.8063], ["O", 0.6298, 0.8714, 0.5661], ["O", 0.354, 0.383, 0.6984], ["Mg", 0.5889, 0.4176, 0.9176], ["O", 0.5325, 0.8402, 0.7236], ["O", 0.6161, 0.1349, 0.4617], ["O", 0.3098, 0.1769, 0.5519], ["Mg", 0.6541, 0.5952, 0.5216], ["O", 0.4015, 0.5916, 0.8274], ["Mg", 0.3276, 0.3279, 0.5208], ["O", 0.486, 0.5589, 0.9081], ["Al", 0.4447, 0.6767, 0.8706], ["O", 0.1304, 0.1221, 0.6513], ["Mg", 0.03, 0.6395, 0.8371], ["Mg", 0.6056, 0.8482, 0.6647], ["Mg", 0.1706, 0.5079, 0.6077], ["Al", 0.5172, 0.7772, 0.5824], ["Mg", 0.6713, 0.1302, 0.6771], ["O", 0.2686, 0.4727, 0.5535], ["Mg", 0.2943, 0.7923, 0.6254], ["O", 0.3206, 0.6318, 0.7394], ["O", 0.6874, 0.1889, 0.8071], ["O", 0.8683, 0.7677, 0.5769], ["O", 0.7201, 0.1344, 0.8846], ["O", 0.9579, 0.2951, 0.772], ["O", 0.3935, 0.8061, 0.5492], ["Mg", 0.5986, 0.1035, 0.9284], ["O", 0.3493, 0.7621, 0.904], ["Mg", 0.844, 0.905, 0.6153], ["O", 0.3682, 0.3938, 0.9788], ["Mg", 0.3897, 0.0102, 0.5453], ["O", 0.0544, 0.0302, 0.7323], ["O", 0.2858, 0.9972, 0.7201], ["O", 0.2002, 0.2303, 0.486], ["O", 0.5249, 0.0264, 0.7628], ["O", 0.5134, 0.0667, 0.5849], ["Mg", 0.1589, 0.8922, 0.749], ["O", 0.7198, 0.5904, 0.814], ["Mg", 0.4927, 0.7759, 0.493], ["O", 0.739, 0.4455, 0.947], ["O", 0.4988, 0.3558, 0.5348], ["O", 0.6942, 0.6931, 0.656], ["O", 0.0329, 0.7189, 0.957], ["Mg", 0.0427, 0.5474, 0.9433], ["Al", 0.663, 0.0204, 0.5852], ["Mg", 0.8191, 0.5471, 0.8629], ["Mg", 0.9488, 0.3541, 0.9051], ["O", 0.3016, 0.9788, 0.613], ["O", 0.0108, 0.3888, 0.9636], ["O", 0.1337, 0.1104, 0.9746], ["O", 0.9617, 0.512, 0.8044], ["Mg", 0.8592, 0.6132, 0.613], ["Al", 0.2076, 0.8036, 0.8345], ["O", 0.8075, 0.016, 0.5619], ["O", 0.1201, 0.8174, 0.6148], ["O", 0.9557, 0.1892, 0.9359], ["Al", 0.4025, 0.8839, 0.9334], ["O", 0.4543, 0.3075, 0.7814], ["O", 0.1249, 0.4972, 0.7096], ["O", 0.759, 0.4766, 0.5363], ["O", 0.152, 0.3522, 0.6357], ["Al", 0.7215, 0.5271, 0.7649], ["Mg", 0.5211, 0.1627, 0.7987], ["O", 0.2135, 0.1831, 0.803], ["O", 0.7202, 0.0382, 0.9622], ["O", 0.7034, 0.9868, 0.6379], ["O", 0.8648, 0.8836, 0.4714], ["Mg", 0.1517, 0.5592, 0.5196], ["O", 0.1384, 0.928, 0.8095], ["Mg", 0.8017, 0.2134, 0.7635], ["Al", 0.2096, 0.6291, 0.6999], ["Mg", 0.548, 0.378, 0.7393], ["Mg", 0.9824, 0.4803, 0.7458], ["Mg", 0.78, 0.8563, 0.5337], ["O", 0.1181, 0.7649, 0.8782], ["O", 0.9624, 0.9324, 0.6577], ["Mg", 0.6737, 0.3295, 0.5316], ["O", 0.5194, 0.8107, 0.9594], ["O", 0.6347, 0.6338, 0.9843], ["O", 0.1718, 0.6803, 0.8036], ["Al", 0.1686, 0.1112, 0.5236], ["O", 0.3225, 0.3326, 0.8786], ["O", 0.8301, 0.5661, 0.7251], ["O", 0.6867, 0.7484, 0.492], ["Mg", 0.123, 0.9915, 0.6125], ["O", 0.9108, 0.296, 0.58], ["Al", 0.1679, 0.0994, 0.7034], ["Mg", 0.8426, 0.0676, 0.9201], ["O", 0.083, 0.1257, 0.5709], ["O", 0.8301, 0.3578, 0.8565], ["O", 0.0184, 0.4652, 0.4944], ["Mg", 0.1962, 0.7465, 0.9312], ["Mg", 0.2894, 0.2997, 0.7645], ["O", 0.4473, 0.0278, 0.928], ["Mg", 0.0487, 0.1442, 0.7815], ["O", 0.7755, 0.8364, 0.7219], ["O", 0.7278, 0.3724, 0.7509], ["Al", 0.2608, 0.8216, 0.5193], ["O", 0.265, 0.8959, 0.9627], ["O", 0.4464, 0.0816, 0.844], ["Mg", 0.9228, 0.4408, 0.5445], ["Mg", 0.7522, 0.3925, 0.6897], ["O", 0.5777, 0.3492, 0.8635], ["Al", 0.2003, 0.3716, 0.6886], ["Mg", 0.4971, 0.2447, 0.5815], ["Al", 0.4404, 0.9749, 0.7219], ["Mg", 0.4295, 0.4077, 0.8318], ["Mg", 0.4394, 0.4981, 0.5661], ["O", 0.7612, 0.4643, 0.6305], ["O", 0.9099, 0.7727, 0.8358], ["O", 0.178, 0.246, 0.7202], ["O", 0.0571, 0.3069, 0.858], ["Al", 0.7023, 0.2679, 0.8533], ["O", 0.5577, 0.6298, 0.5718], ["O", 0.9777, 0.5334, 0.8894], ["O", 0.1489, 0.7268, 0.5293], ["Al", 0.4543, 0.3368, 0.6607], ["O", 0.355, 0.3871, 0.4602], ["Mg", 0.9104, 0.1473, 0.5415], ["O", 0.5089, 0.5871, 0.4853], ["Al", 0.0401, 0.7979, 0.6622], ["O", 0.2515, 0.431, 0.7998], ["O", 0.2167, 0.122, 0.8814], ["O", 0.4671, 0.7942, 0.6329], ["O", 0.564, 0.7748, 0.8674], ["O", 0.7468, 0.0656, 0.729], ["Al", 0.4221, 0.0574, 0.631], ["O", 0.4875, 0.4366, 0.621], ["O", 0.9577, 0.9625, 0.896], ["O", 0.7978, 0.245, 0.4978], ["Al", 0.8039, 0.6983, 0.6959], ["Mg", 0.4834, 0.678, 0.7363], ["O", 0.0197, 0.0681, 0.4952], ["O", 0.5295, 0.2595, 0.9459], ["Mg", 0.3392, 0.4636, 0.9187], ["Mg", 0.0044, 0.2379, 0.6311], ["O", 0.9297, 0.6922, 0.6623], ["O", 0.0166, 0.5566, 0.5798], ["O", 0.3931, 0.2139, 0.6328], ["Mg", 0.9345, 0.7803, 0.8992], ["O", 0.5897, 0.2967, 0.6847], ["Mg", 0.0337, 0.73, 0.5716], ["Mg", 0.0832, 0.0741, 0.9136], ["O", 0.586, 0.5483, 0.7374], ["Mg", 0.7576, 0.0461, 0.829], ["Al", 0.9584, 0.3673, 0.8211], ["O", 0.3274, 0.7748, 0.4716], ["Mg", 0.7325, 0.7534, 0.8367], ["O", 0.1548, 0.6031, 0.4544]]}, "definitions": "The barrier for holes is the channel's valence edge less the insulator's, and that for electrons is the insulator's conduction edge less the channel's. By our own rule, the glass's valence edge passes over one filled level for every 20 anions, which in oxides usually puts it 0.2 to 0.7 eV under the highest, and with nitrogen can put it further. Its conduction edge passes over up to as many empty levels that are spread over fewer than ten atoms.", "run_times": ["r²SCAN and HSE06 on the channel's crystal in our DFT code (8 atoms): 44 s on 16 vCPUs (Intel Xeon).", "melt, quench and vibrations of the glass with PET-MAD, 6 runs (129 atoms): 3,215 to 3,412 s each on 4 vCPUs (AMD EPYC).", "r²SCAN relaxation of the glass in our DFT code, 6 runs (129 atoms): 93 to 545 s each on 16 vCPUs (AMD EPYC, Intel Xeon).", "levels of the glass in our DFT code, once with HSE06 and twice with dielectric-dependent PBE0, 6 runs (129 atoms): 276 to 616 s each on 16 vCPUs (AMD EPYC, Intel Xeon).", "melt and quench of the insulator on the channel with PET-MAD, 10 runs (261 atoms): 634 to 2,648 s each on 16 vCPUs (AMD EPYC, Intel Xeon).", "r²SCAN relaxation of the stack in our DFT code, 10 runs (261 atoms): 239 to 465 s each on 16 vCPUs (AMD EPYC, Intel Xeon)."]}